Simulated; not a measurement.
{"material": "P-6m2 WN(10-12) on P6₃/mmc MnAs(10-10)", "family": "joints between two conductors", "design": {"substrate": "MnAs", "film": "WN", "fit": 1}, "method": "One abrupt interface between two stoichiometric slabs in vacuum, at 0 K, with the film strained to the substrate. Indices are on the axes of each space group's standard setting. Each crystal was relaxed beforehand in r²SCAN+rVV10 in VASP. The learned potential PET-MAD ranked its faces and endings, and with D3 chose the arrangement, and but for magnetic metals and some other magnets set the film's thinning and inner displacements and each slab's far face, which DFT holds as they are. r²SCAN+rVV10 in our DFT code (PAW, 480 eV, dipole correction) relaxed up to 6 Å on each side of the interface, and the same atoms of each slab alone, for up to three pairs of endings. The values are those of the pair with the highest work of separation less the cost of its two cuts, which is the potential's less what the bare slabs gain in DFT.", "check_against_measurements": {"summary": "The works were compared with published values for 30 pairs. The 6 pairs of solid elements, whose values rest on estimated surface energies, were 0.27 J/m² off (root mean square), but the 24 of a metal on a carbide, nitride or boride, mostly measured as liquid drops and then raised by 28% (the median by which the solid metals' calculated surface energies exceed their liquids' measured surface tensions), were 1.3 J/m² too high on average, and their differences hardly beat predicting none (1.15 against 1.26 J/m²). The work functions of 41 faces, nearly all of elements, were 0.31 eV off, and 0.11 eV too low on average. Works between other compounds, and the distance, are unchecked. About a fifth of the library was added after this comparison: most of its magnets, ordered alloys and semimetals, every crystal of over 24 atoms, and those with Pr, Nd or a noble gas.", "properties": {"work of separation": {"bar": "missed, with an error in a change of 1.18 J/m², against a bar of 0.45 and 1.44 for predicting no change", "least_change_taken_as_resolved": "1.45 J/m²"}, "contact potential": {"bar": "missed, with an error in a change of 0.41 eV, against a bar of 0.30 and 0.82 for predicting no change", "least_change_taken_as_resolved": "0.45 eV"}}}, "warnings": ["r²SCAN often makes a magnetic metal's moments too large, as it may MnAs's.", "Nothing tests how far the two crystals would react in time, or whether this interface could be grown. Other faces, endings or oxygen contents can give very different values."], "substrate": {"formula": "MnAs", "space_group": "P6_3/mmc", "lattice_lengths_A": [3.736, 3.736, 5.686], "face": "(10-10)", "cells_in_the_ending": 1, "outer_planes_before_relaxing": "As, Mn₂ at 1.1 Å, As at 2.2 Å", "on_the_relaxed_bare_face": "each element's outermost atom lies at a depth of 0.0 Å for As and 1.1 Å for Mn", "bare_work_function_eV": 4.9}, "film": {"formula": "WN", "space_group": "P-6m2", "lattice_lengths_A": [2.845, 2.845, 2.888], "face": "(10-12)", "cells_in_the_ending": 1, "outer_planes_before_relaxing": "W, N at 0.8 Å, W at 1.2 Å, N at 2.1 Å", "on_the_relaxed_bare_face": "each element's outermost atom lies at a depth of 0.0 Å for W and 0.7 Å for N", "note": "The lattice lengths are the unstrained crystal's, and the bare levels the strained film's.", "bare_work_function_eV": 4.43}, "fit": "4 cells of WN(10-12) on 3 of MnAs(10-10), with [10-1-1] along [0001], in 63.7 Å² and 128 atoms; the film is strained by −0.4% and −1.5% in the plane and +1.1% along its normal", "values": {"work_of_separation_J_per_m2": 3.12, "shortest_distance_across_A": 2.5, "contact_potential_eV": -0.48}, "standard_errors": {}, "definitions": {"work_of_separation_J_per_m2": "The energy to part the interface into two relaxed slabs, with the film still strained.", "shortest_distance_across_A": "The shortest distance between an atom of the substrate and one of the film.", "contact_potential_eV": "The film's work function less the substrate's, on the bare faces that join."}, "search": ["the learned potential PET-MAD, with D3's dispersion, relaxed 32 placings, and has a work of separation of 4.01 J/m² for this one", "MnAs ends, before relaxing and in one cell of its face, in As, Mn₂ at 1.1 Å, As at 2.2 Å", "WN ends, before relaxing and in one cell of its face, in W, N at 0.8 Å, W at 1.2 Å, N at 2.1 Å", "the potential has no spin, and was given V in place of Mn", "in the search, magnetic MnAs kept its bulk's structure throughout"], "other_endings": [], "bonding": "shortest distance across 2.50 Å (W–As, the film's atom first); contacts within 1.17 times their covalent radii and 0.7 Å of both atoms' shortest: W–As 17.3 per nm² at 2.50–3.26 Å, W–Mn 18.8 per nm² at 2.60–3.37 Å", "magnetism": ["bulk MnAs is ferromagnetic, with 3.8 µB on Mn and 3.6 µB for each formula unit, which came lowest from 6 collinear starts in VASP's r²SCAN before it was relaxed, by 61 meV for each magnetic atom; longer and non-collinear orders weren't tried, and the real crystal's may differ", "in our DFT code's spheres, which differ from VASP's, its magnetic atoms nearest the interface have 3.2 to 3.8 µB on Mn, against 3.8 µB on Mn at the bare face; inside the slab they have 3.7 µB on Mn", "with spins started as in the bulk, the joined cell has 85.8 µB, and its parts 88.9"], "moments_of_the_structures_atoms_bohr_magnetons": [-0.25, 3.86, 3.86, -0.17, -0.19, 3.67, 3.67, -0.17, -0.17, 3.69, 3.63, -0.15, -0.18, 3.25, 3.78, -0.03, -0.25, 3.86, 3.86, -0.17, -0.18, 3.67, 3.67, -0.18, -0.17, 3.68, 3.64, -0.16, -0.16, 3.25, 3.78, -0.05, -0.25, 3.86, 3.86, -0.17, -0.18, 3.67, 3.67, -0.18, -0.16, 3.68, 3.64, -0.15, -0.16, 3.26, 3.47, -0.05, 0.0, -0.0, -0.0, -0.0, -0.0, 0.0, 0.0, -0.0, 0.0, 0.01, -0.0, 0.0, -0.0, 0.0, -0.0, 0.01, -0.02, 0.07, 0.02, -0.12, 0.0, -0.0, -0.0, -0.0, -0.0, 0.0, -0.0, -0.0, 0.0, 0.01, 0.0, 0.0, 0.0, 0.0, 0.0, 0.01, -0.01, 0.03, 0.0, -0.12, 0.0, -0.0, -0.0, -0.0, -0.0, 0.0, -0.0, -0.01, 0.0, 0.0, -0.0, -0.0, 0.0, -0.01, 0.0, 0.01, -0.01, 0.01, -0.0, -0.17, 0.0, -0.0, -0.0, -0.0, -0.0, 0.0, -0.0, -0.01, 0.0, 0.01, 0.0, -0.0, -0.0, 0.0, 0.0, 0.01, -0.02, 0.03, 0.0, -0.17], "structure": {"cell_A": [[0.0, 5.686, 0.0], [-11.208, 0.0, 0.0], [0.0, 0.0, 38.4]], "symbols": "As Mn Mn As As Mn Mn As As Mn Mn As As Mn Mn As As Mn Mn As As Mn Mn As As Mn Mn As As Mn Mn As As Mn Mn As As Mn Mn As As Mn Mn As As Mn Mn As N W N W N W N W N W N W N W N W N W N W N W N W N W N W N W N W N W N W N W N W N W N W N W N W N W N W N W N W N W N W N W N W N W N W N W N W N W N W N W N W", "substrate_atoms": 48, "positions_from_the_learned_potential_A": [[-7.47, 1.42, 6.79], [-5.6, 0.0, 7.87], [-5.6, 2.84, 7.87], [-3.74, 4.26, 8.95], [-5.6, 1.42, 10.03], [-7.47, 0.0, 11.11], [-7.47, 2.84, 11.11], [-5.6, 4.26, 12.19], [-7.47, 1.42, 13.26], [-5.6, 0.0, 14.34], [-5.6, 2.84, 14.34], [-3.74, 4.26, 15.42], [-5.6, 1.42, 16.5], [-7.47, 0.0, 17.58], [-7.47, 2.84, 17.58], [-5.6, 4.26, 18.66], [-3.74, 1.42, 6.79], [-1.87, 0.0, 7.87], [-1.87, 2.84, 7.87], [-0.0, 4.26, 8.95], [-1.87, 1.42, 10.03], [-3.74, 0.0, 11.11], [-3.74, 2.84, 11.11], [-1.87, 4.26, 12.19], [-3.74, 1.42, 13.26], [-1.87, 0.0, 14.34], [-1.87, 2.84, 14.34], [-0.0, 4.26, 15.42], [-1.87, 1.42, 16.5], [-3.74, 0.0, 17.58], [-3.74, 2.84, 17.58], [-1.87, 4.26, 18.66], [-11.21, 1.42, 6.79], [-9.34, 0.0, 7.87], [-9.34, 2.84, 7.87], [-7.47, 4.26, 8.95], [-9.34, 1.42, 10.03], [-11.21, 0.0, 11.11], [-11.21, 2.84, 11.11], [-9.34, 4.26, 12.19], [-11.21, 1.42, 13.26], [-9.34, 0.0, 14.34], [-9.34, 2.84, 14.34], [-7.47, 4.26, 15.42], [-9.34, 1.42, 16.5], [0.0, 0.0, 17.58], [0.0, 2.84, 17.58], [-9.34, 4.26, 18.66], [-1.41, 5.57, 31.61], [-0.01, 4.42, 30.87], [-0.01, 2.34, 30.44], [-9.82, 0.94, 29.81], [-1.41, 4.45, 29.23], [-0.01, 3.01, 28.45], [-0.02, 0.91, 28.12], [-9.82, 5.18, 27.24], [-1.42, 3.02, 26.82], [-0.01, 1.59, 25.99], [-0.01, 5.14, 25.57], [-9.83, 3.72, 24.73], [-1.39, 1.58, 24.29], [-0.01, 0.14, 23.35], [-0.01, 3.72, 23.11], [-9.84, 2.3, 22.2], [-1.36, 0.16, 21.68], [-0.0, 4.51, 20.54], [-0.0, 2.36, 20.55], [-9.74, 0.97, 19.63], [-4.22, 5.57, 31.61], [-2.81, 4.42, 30.87], [-2.82, 2.34, 30.44], [-1.41, 0.94, 29.81], [-4.21, 4.45, 29.23], [-2.81, 3.01, 28.45], [-2.82, 0.91, 28.12], [-1.42, 5.18, 27.24], [-4.22, 3.02, 26.82], [-2.82, 1.59, 25.99], [-2.82, 5.14, 25.57], [-1.4, 3.72, 24.73], [-4.2, 1.59, 24.35], [-2.77, 0.17, 23.49], [-2.78, 3.73, 23.08], [-1.38, 2.3, 22.2], [-4.2, 0.19, 21.94], [-2.83, 4.46, 20.96], [-2.85, 2.37, 20.7], [-1.46, 0.97, 19.62], [-7.02, 5.57, 31.61], [-5.62, 4.42, 30.87], [-5.62, 2.34, 30.44], [-4.22, 0.94, 29.81], [-7.02, 4.45, 29.23], [-5.62, 3.01, 28.45], [-5.62, 0.91, 28.12], [-4.22, 5.18, 27.24], [-7.02, 3.02, 26.82], [-5.62, 1.59, 25.99], [-5.62, 5.14, 25.57], [-4.2, 3.73, 24.77], [-7.04, 1.59, 24.35], [-5.61, 0.17, 23.55], [-5.61, 3.72, 23.19], [-4.2, 2.31, 22.31], [-7.02, 0.19, 21.93], [-5.61, 4.47, 21.11], [-5.61, 2.37, 20.79], [-4.23, 0.93, 19.82], [-9.82, 5.57, 31.61], [-8.42, 4.42, 30.87], [-8.42, 2.34, 30.44], [-7.02, 0.94, 29.81], [-9.82, 4.45, 29.23], [-8.42, 3.01, 28.45], [-8.42, 0.91, 28.12], [-7.02, 5.18, 27.24], [-9.82, 3.02, 26.82], [-8.42, 1.59, 25.99], [-8.42, 5.14, 25.57], [-7.04, 3.73, 24.77], [-9.84, 1.58, 24.29], [-8.45, 0.17, 23.48], [-8.45, 3.73, 23.07], [-7.02, 2.31, 22.31], [-9.86, 0.16, 21.68], [-8.39, 4.46, 20.96], [-8.37, 2.36, 20.7], [-6.98, 0.93, 19.83]], "relaxed_positions_A": [[-7.47, 1.42, 6.79], [-5.6, 0.0, 7.87], [-5.6, 2.84, 7.87], [-3.74, 4.26, 8.95], [-5.6, 1.42, 10.03], [-7.47, 0.0, 11.11], [-7.47, 2.84, 11.11], [-5.6, 4.26, 12.19], [-7.47, 1.42, 13.26], [-5.6, 0.0, 14.35], [-5.6, 2.84, 14.33], [-3.72, 4.24, 15.38], [-5.6, 1.44, 16.46], [-7.66, 0.05, 17.43], [-7.45, 2.8, 17.55], [-5.61, 4.7, 18.44], [-3.74, 1.42, 6.79], [-1.87, 0.0, 7.87], [-1.87, 2.84, 7.87], [0.0, 4.26, 8.95], [-1.87, 1.42, 10.03], [-3.74, 0.0, 11.11], [-3.74, 2.84, 11.11], [-1.87, 4.26, 12.19], [-3.74, 1.42, 13.26], [-1.85, -0.0, 14.36], [-1.85, 2.85, 14.33], [-0.0, 4.24, 15.46], [-1.79, 1.45, 16.49], [-3.55, 0.05, 17.43], [-3.76, 2.8, 17.55], [-1.83, 4.21, 18.61], [-11.21, 1.42, 6.79], [-9.34, 0.0, 7.87], [-9.34, 2.84, 7.87], [-7.47, 4.26, 8.95], [-9.34, 1.42, 10.03], [-11.21, 0.0, 11.11], [-11.21, 2.84, 11.11], [-9.34, 4.26, 12.19], [-11.21, 1.42, 13.26], [-9.36, -0.0, 14.36], [-9.36, 2.85, 14.33], [-7.49, 4.24, 15.38], [-9.41, 1.46, 16.49], [-0.0, -0.03, 17.56], [-0.0, 2.71, 17.74], [-9.38, 4.21, 18.61], [-1.4, 5.56, 31.57], [0.0, 4.41, 30.83], [-0.0, 2.33, 30.4], [-9.81, 0.93, 29.77], [-1.4, 4.43, 29.19], [-0.0, 3.0, 28.41], [-0.0, 0.9, 28.08], [-9.81, 5.17, 27.2], [-1.4, 3.01, 26.78], [-0.0, 1.58, 25.95], [-0.0, 5.13, 25.53], [-9.82, 3.71, 24.68], [-1.39, 1.54, 24.24], [-0.0, 0.1, 23.36], [-0.0, 3.69, 23.0], [-9.82, 2.27, 22.18], [-1.37, 0.12, 21.69], [-0.0, 4.43, 20.63], [-0.0, 2.3, 20.57], [-9.76, 0.89, 19.68], [-4.2, 5.56, 31.57], [-2.8, 4.41, 30.83], [-2.8, 2.33, 30.4], [-1.4, 0.93, 29.77], [-4.2, 4.43, 29.19], [-2.8, 3.0, 28.41], [-2.8, 0.9, 28.08], [-1.4, 5.17, 27.2], [-4.21, 3.01, 26.78], [-2.8, 1.58, 25.95], [-2.8, 5.13, 25.53], [-1.39, 3.71, 24.68], [-4.19, 1.54, 24.26], [-2.78, 0.13, 23.44], [-2.78, 3.69, 23.04], [-1.39, 2.27, 22.18], [-4.21, 0.13, 21.83], [-2.81, 4.39, 20.96], [-2.84, 2.31, 20.66], [-1.45, 0.89, 19.68], [-7.01, 5.56, 31.57], [-5.6, 4.41, 30.83], [-5.61, 2.33, 30.4], [-4.2, 0.93, 29.77], [-7.0, 4.43, 29.19], [-5.6, 3.0, 28.41], [-5.61, 0.9, 28.08], [-4.2, 5.17, 27.2], [-7.01, 3.01, 26.78], [-5.61, 1.58, 25.95], [-5.61, 5.13, 25.53], [-4.19, 3.7, 24.72], [-7.02, 1.54, 24.26], [-5.61, 0.12, 23.47], [-5.61, 3.69, 23.09], [-4.21, 2.29, 22.23], [-7.01, 0.13, 21.83], [-5.61, 4.42, 20.93], [-5.61, 2.35, 20.64], [-4.25, 0.9, 19.78], [-9.81, 5.56, 31.57], [-8.41, 4.41, 30.83], [-8.41, 2.33, 30.4], [-7.01, 0.93, 29.77], [-9.81, 4.43, 29.19], [-8.41, 3.0, 28.41], [-8.41, 0.9, 28.08], [-7.01, 5.17, 27.2], [-9.81, 3.01, 26.78], [-8.41, 1.58, 25.95], [-8.41, 5.13, 25.53], [-7.02, 3.7, 24.72], [-9.83, 1.54, 24.24], [-8.43, 0.13, 23.44], [-8.43, 3.69, 23.04], [-7.01, 2.29, 22.23], [-9.84, 0.12, 21.69], [-8.4, 4.39, 20.96], [-8.37, 2.31, 20.66], [-6.97, 0.9, 19.78]], "largest_force_eV_per_A": 0.063}, "run_times": ["structure search with the learned potential PET-MAD and D3 (128 atoms): 276 s on 16 vCPUs (AMD EPYC).", "r²SCAN+rVV10 relaxation of a slab in our DFT code, 3 runs (48 to 128 atoms): 50 to 2,779 s each on 16 vCPUs (AMD EPYC).", "r²SCAN+rVV10 single point of a slab in our DFT code (128 atoms): 299 s on 60 vCPUs (Intel Xeon).", "r²SCAN+rVV10 single point of a slab in our DFT code, 2 runs (48 to 80 atoms): 33 to 79 s each on 16 vCPUs (AMD EPYC)."]}